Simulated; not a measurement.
{"formula": "LaTe2", "space_group": "Pma2", "property": "plasma frequency and Fermi velocity", "method": {"name": "r²SCAN+rVV10", "program": "The DFT code and BoltzTraP2 26.3.1", "known_error": "In our tests on 28 metals, its plasma frequencies missed the measured ones by 13% in the median and were mostly too high, most of all in the magnets Fe and FeSn, at 1.7 and 2.6 times the measured."}, "notes": ["BoltzTraP2 interpolated the bands from 4541 irreducible k-points. The sums over the Fermi surface are at 300 K, without spin–orbit coupling. The plasma frequency is Drude's, unscreened. All electrons are taken to have one mean free path λ, which isn't calculated. Correlations that make electrons heavier are left out.", "The remaining notes are on the crystal's structure and ground state.", "A measured crystal that otherwise matches it is reported with a distortion to a lower symmetry, which the calculated one lacks."], "caution": "Some of these results are doubtful; see the notes after them.", "structure": {"cell": {"a": 9.174, "b": 4.558, "c": 9.192}, "sites": [["La", "2a", 0, 0, 0], ["La", "2c", 0.25, 0.4763, 0.453], ["Te", "2a", 0, 0, 0.36], ["Te", "2b", 0, 0.5, 0.7277], ["Te", "2c", 0.25, 0.4941, 0.0931], ["Te", "2c", 0.25, 0.9426, 0.7263]], "relaxed_in": "r²SCAN+rVV10", "starting_structure": "a measured one from the Crystallography Open Database"}, "values": {"plasma_frequency_eV": 1.15, "rms_fermi_velocity_1e5_m_per_s": 4.13, "resistivity_times_mean_free_path_1e-16_ohm_m2": 177, "lowest_plasma_frequency_eV": 0.36, "highest_plasma_frequency_eV": 1.58, "resistivity_times_mean_free_path_along_best_axis_1e-16_ohm_m2": 101, "resistivity_times_mean_free_path_along_worst_axis_1e-16_ohm_m2": null}, "ground_state": {"method": "r²SCAN+rVV10", "program": "dft", "energy_above_hull_meV_per_atom": 0, "magnetic_order": "none"}, "notes_on_the_results": {"notes": ["The plasma frequency is 1.58 eV along a, 1.17 along b and 0.36 along c, with a root mean square of 1.15. On their own k-mesh, these sums have 0.096 states per eV and atom at the Fermi level.", "The resistivity times λ is 101 × 10⁻¹⁶ Ω m² along a, 163 along b and 1000 along c, with a harmonic mean of 177. A product of over 999 isn't given as a value, since it is only rough, and the k-mesh's noise can make it far too low.", "In this method it has few carriers, whose number rests on a slight overlap of the bands, so these figures are only rough.", "The remaining notes are on the crystal's structure and ground state.", "The crystal's relaxation began in space group Pc with 24 atoms in the primitive cell, and ended within 0.03 Å of the higher symmetry of space group Pma2.", "The ground state's bands, in r²SCAN+rVV10, touch or overlap only slightly, and that functional can close a real gap."]}, "run_times": {"this_property": ["r²SCAN+rVV10 single point with band energies, 14 runs (12 atoms, 72 k-points): from 15 s (bands at 46 k-points) to 3.0 min (bands at 1,513 k-points) on 16 vCPUs (AMD EPYC), summing to 17 min.", "BoltzTraP2, band interpolation and Boltzmann transport, 5 runs (12 atoms): from 3 s (5 bands, 46 irreducible k-points) to 11 s (5 bands, 1,646 irreducible k-points) on 4 vCPUs (AMD EPYC), summing to 25 s.", "BoltzTraP2, band interpolation and Boltzmann transport (12 atoms, 5 bands, 4,541 irreducible k-points): 58 s on 32 vCPUs (Intel Xeon).", "Together these used 5.0 vCPU-hours."]}}